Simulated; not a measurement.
{"formula": "Sc2CuGe", "space_group": "P2_1/m", "property": "magnetic moments under pressure", "method": {"name": "r²SCAN, from cells of slightly less and more volume with the shape and atoms relaxed, at 0 K", "program": "dft", "known_error": "In our tests of r²SCAN on three strongly magnetic metals, the net moment's fall with pressure was within 12% of the measured one in two of them, but three times too small in YFe₂, and in 29 crystals whose d ln m/d ln V was 1 or more, another meta-GGA found no magnetic order in half, and typically differed by a factor of two in the rest."}, "caution": "The crystal's structure or ground state is in some doubt; see the notes after the results.", "structure": {"cell": {"a": 5.485, "b": 4.001, "c": 7.112, "beta": 109.21}, "sites": [["Sc", "2e", 0.202, 0.25, 0.4149], ["Sc", "2e", 0.2078, 0.25, 0.9355], ["Cu", "2e", 0.6433, 0.25, 0.7836], ["Ge", "2e", 0.6544, 0.25, 0.2908]], "relaxed_in": "r²SCAN", "starting_structure": "a calculated one from the Alexandria database"}, "values": {"log_moment_slope_with_log_volume": 0.28, "hydrostatic_bulk_modulus_GPa": 93.1}, "ground_state": {"method": "r²SCAN", "program": "dft", "energy_above_hull_meV_per_atom": 67, "magnetic_order": "ferromagnetic"}, "notes_on_the_results": {"notes": ["With 2% less and more volume (steps of 0.02 in ln V), and the shape and atoms relaxed, in the same magnetic order, the pressure changes by +1.94 and −1.79 GPa, which is a bulk modulus of 93.1 GPa. Each 1% of volume changes a by 0.29%, b by 0.23% and c by 0.51%, and the angles too.", "The integral of the spin density's size, which is 0.23 μB per atom, changes by −0.48% when squeezed and by +0.65% when stretched, so d ln m/d ln V is 0.28. The net moment changes by −0.003 and +0.004 μB per formula unit.", "The remaining notes are on the crystal's structure and ground state.", "DFT often gives a metal weak moments that the real one lacks, so this one's may not be real."]}, "run_times": {"this_property": ["r²SCAN relaxation in a fixed cell, 7 runs (8 atoms, 576 k-points, spin-polarised): from 30 s to 2.0 min (both of those: 2 steps) on 16 vCPUs (Intel Xeon), summing to 7.7 min."]}}